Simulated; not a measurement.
{"formula": "YMn2P2", "space_group": "I4/mmm", "property": "optical response and colour of a metal", "method": {"name": "r²SCAN", "program": "dft", "known_error": "In our tests on 21 metals, its reflectance near 633 nm missed the measured one by 4 percentage points in the median, but by 19 to 28 in copper, TiN and AuAl₂, and in an earlier test by 38 in VN."}, "notes": ["The spectrum is that of independent particles, without local fields or spin–orbit coupling. The free electrons' damping isn't calculated, but taken as 0.1 eV. The transitions between bands are smeared by 0.1 eV, and their lifetimes, which would smooth peaks and dips, are left out.", "A reflectance is a flat surface's at normal incidence, and the colour is that of its mirror reflection in daylight. They and ε are means over polarisations. The film is free-standing and has that mean ε, and the sunlight is AM1.5G. The sphere is far smaller than the wavelength, and a value for a range is a mean over photon energy.", "These are the figures of the magnetic order that is given, and can change much with that order. The plasma energy and colour can be far off if the moments are false. Its magnetic order, with its orbitals, has less symmetry than the structure, and so adds to any difference between polarisations. Domains, or warmth, would average that part out.", "The lowest plasmon is taken as the first energy at which ε₁ rises through zero with an ε₂ under 2, or under 5 if that zero is sharp. The strongest peak of energy loss can lie far higher. Over 8 eV ε₁ often grazes zero, so the plasmon can be many eV wide, and another zero could have counted. Its energy hasn't been tested against measurement.", "The remaining notes are on the crystal's structure and ground state.", "A non-collinear magnetic order, of which none was calculated, may be lower.", "r²SCAN can give a metal moments that are too large, or that the real one lacks, and can choose the wrong order."], "caution": "The crystal's structure or ground state is in some doubt; see the notes after the results.", "values": {"unscreened_plasma_energy_of_free_electrons_eV": 2.42, "polarisation_of_plasmon_and_onset": "along c", "lowest_plasmon_eV": 18.22, "interband_onset_eV": null, "reflectance_percent": {"450 nm": 46, "550 nm": 47, "633 nm": 48, "650 nm": 49}, "permittivity_at_633_nm": {"ε1": 2.6, "ε2": 17}, "interband_ε2": {"0.5 eV": 46, "0.75 eV": 39, "1 eV": 29, "1.25 eV": 25, "1.5 eV": 25, "2 eV": 17, "3 eV": 12, "5 eV": 8.7}, "colour_CIELAB": {"L*": 74, "a*": 2, "b*": 2, "C*": 3}, "sunlight_absorbed_by_an_opaque_piece_percent": 48, "daylight_through_a_10_nm_film_percent": 30, "width_of_hyperbolic_range_eV": null, "absorption_of_a_small_sphere_in_water_um2_per_um3": {"400 to 700 nm": 16, "700 to 1350 nm": 5.5}, "mean_interband_ε2_from_800_to_2500_nm": 32}, "structure": {"cell": {"a": 3.79, "c": 11.211}, "sites": [["Y", "2a", 0, 0, 0], ["Mn", "4d", 0, 0.5, 0.25], ["P", "4e", 0, 0, 0.3736]], "relaxed_in": "r²SCAN", "starting_structure": "a calculated one from the Alexandria database"}, "ground_state": {"method": "r²SCAN", "program": "dft", "energy_above_hull_meV_per_atom": 152, "magnetic_order": "antiferromagnetic"}, "notes_on_the_results": {"notes": ["The free electrons' plasma energy is 2.42 eV (2.4 across c and 2.5 along c). The plasmon is given for light polarised along c, where the crystal conducts best. That polarisation's ε₁ first rises through zero at 0.34 eV, but with an ε₂ of 85 that is too damped to count as a plasmon. The lowest zero that is sharp, or has little loss, is the plasmon at 18.22 eV.", "For light polarised along c, the ε₂ of the transitions between bands is already over 1 at 0.3 eV, the lowest energy that is looked at, so no onset is given. A clear window, in which it stays under 1 just above the plasmon, is looked for only where the plasmon lies under 5 eV.", "At 633 nm, by axis, ε is 4.4 + 16i across c and −0.97 + 17i along c. Depending on the polarisation, the reflectance runs from 43 to 52%, a contrast of 9 points.", "The absorption of a small sphere of it in water has no strong, clear peak between 0.5 and 5 eV, but rises to 45 μm² per μm³ by 5 eV. The sphere's plasmon needs ε₁ near −3.5 and a small ε₂.", "From 0.3 eV, the lowest energy that is looked at, to 2.49 eV, ε₁ is negative for one polarisation and positive for another, and that is the widest of several such stretches. But to count as hyperbolic it has to be larger in size than ε₂ in both, and no such range is 0.05 eV wide. Within that stretch it comes nearest at 0.34 eV, where ε is −9.8 + 67i across c and 0.45 + 85i along c.", "The order of its spins splits polarisations that the structure makes alike, so its contrast between polarisations and any hyperbolic range may owe something to that order, and aren't given as values.", "The remaining notes are on the crystal's structure and ground state.", "In its magnetic order, a distortion strains the crystal by up to 2.6% and shifts atoms by up to 0.06 Å, which is averaged out in the structure that is given."]}, "run_times": {"this_property": ["r²SCAN single point with independent-particle optics (10 atoms, 648 k-points, 324-point k-mesh for the optics, 131 bands, k·p interpolation between the k-points, spin-polarised): 80 s on 16 vCPUs (AMD EPYC)."]}}